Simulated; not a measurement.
{"material": "amorphous SiO₂/largely crystalline HfO₂ with an oxide layer of 75% Ge and 25% Pr", "family": "dipole layers between amorphous silica and largely crystalline hafnia", "design": {"dopant": "Ge", "codopant": "Pr", "share": 25}, "added_cations_1e14_per_cm2": {"Ge": 5.44, "Pr": 1.81}, "method": "Learned potentials made this structure. NEP89 quenched the two films, and PET-MAD relaxed them, and then, with every mass set to 25 u, melted the middle of the stack at 5000 K, held it at 3200 K for 4.5 ps, cooled it to 1400 K in 9 ps and then to 100 K, and relaxed it. r²SCAN in our DFT code at 500 eV (PAW, Γ point, dipole correction) then relaxed it for up to 12 steps, towards 0.12 eV/Å. Atoms tagged 0 stayed where the potentials put them, and those tagged 2 moved as one body. The undoped stacks' and crystalline oxides' values were calculated beforehand in our DFT code, with the same PAW files. A threshold shift is the vacuum step of a blank, which is the same stack with a layer of HfO₂, less this stack's. The learned potential is poor for open 4f shells, so it melted La in place of Pr, and only the DFT relaxation tells the two apart. There Pr is trivalent, with its 4f electrons held in the core, so their levels are left out of the gap.", "check_against_measurements": "This method missed its check: for six elements, differences between mean shifts were 0.32 V off, where 0.25 was allowed and predicting no change gives 0.44. That supports a large change's direction, and not its size. The other quantities are unchecked. No measured shift was compared for Ge. No measured shift was compared for Pr.", "limits": "There is no silicon channel, gate metal or fixed charge, and the layer was put at the interface by hand. The potentials have no explicit long-range electrostatics. PET-MAD's energies favour large dipoles more than r²SCAN's do, so it probably exaggerates differences between layers. The slab's free faces can set its gap. The melt's height is fixed by an assumed volume for each oxide, which the added thickness mostly repeats.", "note": "This is one small glass. Its step scatters from glass to glass by 0.6 to 1.2 V, depending on the layer, so only the mean of many is a prediction. A state's shares are as our DFT code divides it among the atoms, and another division would give other shares.", "caution": "Some of these results are doubtful; see the notes after them.", "zero_of_the_shifts": "The blank only adds HfO₂ to HfO₂, which should shift nothing, yet its vacuum step lies 0.26 ± 0.05 V from that of the stack with no layer, for an unknown cause. So the zero of these shifts is unsure by about that much, and those from the blank were mostly more negative than the measured ones. This layer's mean shift is negative from the blank and positive from the stack with no layer, so the calculation doesn't show which way it moves a threshold.", "threshold_shift_of_all_cells_V": {"mean": -0.194, "standard_error": 0.071, "cells": 126, "mean_from_the_stack_with_no_layer": 0.079}, "r2SCAN": {"vacuum_step_hafnia_less_silica_eV": -1.689, "slab_gap_eV": 3.678, "highest_filled_state_shares": {"Si": 0.04, "O": 0.95, "Hf": 0.0, "Ge": 0.01, "Pr": 0.0}, "lowest_empty_state_shares": {"Si": 0.02, "O": 0.59, "Hf": 0.12, "Ge": 0.23, "Pr": 0.06}, "threshold_shift_V": -0.228, "largest_force_left_eV_per_angstrom": 0.104, "dopants": {"Ge": {"effective_coordination_number": 4.29, "oxygen_bond_angstrom": 1.793, "share_of_its_oxygens_on_Si": 0.19, "share_of_its_oxygens_on_Hf": 0.62}, "Pr": {"effective_coordination_number": 5.17, "oxygen_bond_angstrom": 2.406, "share_of_its_oxygens_on_Si": 0.25, "share_of_its_oxygens_on_Hf": 0.5}}, "Si_O_Si_bridges": 45, "oxygens_on_one_Si": 7, "O_O_bonds": 0}, "structure_from_the_learned_potentials": {"cell_angstrom": [10.5, 10.5, 29.0], "elements": "Si Si O O Si O Si O O O O O Si O O O Si O O O O Si O O Si O O O O O Si O O O O O O Si O O Si O O O Si O O O O O O Si O Si O O O Si O Si Si O Si Si Si Si Si O Si O Si O O O O Hf O Hf O O Hf O O Hf Hf Hf O Hf Hf O Hf O O O O O O O O Hf Hf O O O Hf Hf O Hf O O O O O Hf O O Hf Hf O O O Hf O O O O O Hf O O O Hf Hf O O O O Hf Hf Hf O O O O Ge O O O O Pr O O O O Ge Pr Ge Ge Ge O O O O Ge O O O", "tags": "11101100101010010100111100111001100011101110011100100000011110100000011022212222111112112111122221212221221222112112221111211121112221221121212111111111111111111111111", "positions_angstrom": [[9.603, 8.142, 11.513], [10.482, 2.668, 11.794], [9.517, 7.532, 10.028], [8.092, 8.083, 7.733], [0.091, 2.396, 8.97], [8.18, 8.074, 12.263], [3.524, 4.917, 7.759], [3.116, 3.634, 6.814], [1.847, 9.759, 10.205], [4.098, 6.416, 5.267], [4.201, 3.272, 11.479], [0.769, 2.7, 5.838], [0.415, 7.492, 14.076], [2.774, 8.664, 6.237], [2.64, 6.227, 7.4], [7.871, 1.668, 9.555], [5.498, 5.743, 5.899], [0.012, 3.325, 10.303], [1.29, 6.825, 5.311], [4.812, 10.078, 5.831], [4.001, 8.298, 10.117], [4.458, 4.54, 10.493], [7.789, 5.244, 11.477], [10.058, 9.685, 11.426], [6.309, 0.128, 6.025], [5.06, 5.32, 7.406], [1.672, 7.631, 19.528], [4.48, 5.934, 11.431], [3.357, 4.625, 9.333], [6.863, 2.955, 7.468], [2.055, 2.389, 6.794], [5.35, 1.889, 9.544], [10.237, 8.787, 14.77], [10.346, 6.828, 7.652], [1.585, 2.335, 8.352], [8.13, 5.674, 8.746], [9.818, 8.814, 18.019], [7.734, 1.403, 11.143], [6.481, 2.243, 11.771], [6.619, 6.899, 5.843], [0.616, 0.153, 10.701], [10.36, 0.848, 9.439], [7.285, 10.354, 11.376], [3.594, 10.123, 8.266], [2.75, 7.057, 6.006], [5.954, 4.48, 9.876], [6.367, 7.044, 10.034], [6.946, 9.734, 13.911], [6.418, 1.572, 5.266], [9.166, 7.465, 5.411], [8.969, 2.016, 12.021], [3.431, 10.082, 6.66], [10.021, 4.987, 5.901], [7.791, 7.989, 6.126], [2.642, 0.963, 6.296], [6.151, 4.342, 5.292], [6.517, 0.387, 7.61], [5.074, 7.424, 10.932], [0.16, 7.387, 12.489], [3.425, 9.804, 9.842], [4.892, 1.723, 11.305], [9.66, 3.036, 7.821], [7.141, 5.584, 10.039], [9.029, 7.041, 8.573], [10.364, 6.546, 6.041], [6.956, 3.012, 5.835], [6.589, 1.735, 8.496], [8.534, 3.008, 5.439], [9.867, 3.431, 6.246], [0.985, 1.367, 11.743], [6.979, 9.148, 12.428], [7.341, 9.453, 5.573], [5.938, 7.383, 23.728], [8.33, 9.132, 21.721], [3.13, 0.382, 23.675], [5.45, 3.877, 18.528], [5.609, 2.132, 21.917], [9.747, 0.378, 22.206], [5.937, 0.383, 23.728], [3.081, 9.133, 21.718], [8.21, 9.185, 19.546], [10.209, 6.141, 14.778], [1.129, 7.661, 16.847], [2.858, 2.033, 19.59], [0.76, 4.223, 14.817], [7.082, 9.132, 23.305], [6.748, 9.042, 17.742], [8.138, 2.073, 19.604], [4.496, 7.382, 22.201], [4.019, 5.454, 18.191], [2.868, 9.282, 19.676], [1.018, 5.602, 18.432], [6.946, 3.896, 19.875], [5.609, 5.632, 21.916], [3.08, 2.133, 21.719], [0.688, 0.379, 23.731], [3.08, 5.635, 21.719], [4.32, 2.116, 18.156], [8.378, 3.883, 23.68], [7.951, 5.733, 19.564], [1.834, 5.629, 23.306], [5.937, 3.883, 23.73], [0.358, 9.131, 21.918], [4.216, 9.251, 18.188], [7.083, 5.631, 23.306], [1.833, 2.13, 23.306], [7.873, 7.374, 15.674], [7.082, 2.131, 23.306], [0.688, 3.88, 23.734], [3.129, 3.882, 23.674], [9.115, 6.166, 17.78], [4.184, 7.31, 20.006], [8.33, 2.133, 21.722], [5.232, 7.3, 18.237], [1.443, 10.345, 16.535], [3.13, 7.382, 23.677], [9.746, 7.38, 22.206], [4.497, 3.883, 22.202], [4.298, 0.429, 20.093], [9.463, 3.982, 19.97], [6.798, 2.29, 17.881], [2.713, 5.593, 19.664], [0.358, 5.63, 21.919], [9.41, 2.203, 18.068], [8.935, 10.422, 16.196], [9.529, 7.293, 19.988], [0.357, 2.13, 21.921], [5.457, 0.388, 18.203], [4.223, 3.864, 20.127], [1.769, 0.368, 19.523], [0.69, 7.38, 23.731], [1.834, 9.129, 23.305], [9.746, 3.88, 22.207], [6.179, 2.674, 14.776], [8.379, 7.382, 23.681], [8.379, 0.381, 23.679], [6.932, 0.33, 19.569], [7.35, 9.26, 15.789], [4.497, 0.384, 22.203], [0.247, 3.71, 18.397], [5.608, 9.133, 21.915], [9.33, 0.342, 20.12], [8.33, 5.634, 21.721], [6.939, 7.482, 19.73], [10.479, 9.412, 16.424], [2.293, 5.143, 15.637], [3.466, 1.659, 15.482], [9.996, 4.214, 16.402], [4.622, 1.159, 13.004], [6.613, 4.34, 13.123], [5.783, 0.292, 16.003], [6.512, 5.607, 18.012], [4.054, 0.372, 10.854], [0.747, 2.249, 15.145], [8.779, 5.883, 15.995], [8.265, 2.351, 16.039], [0.209, 7.225, 18.497], [5.016, 1.351, 14.683], [2.559, 6.877, 15.938], [4.145, 7.33, 16.409], [1.716, 3.728, 19.853], [7.841, 4.68, 15.117], [1.753, 2.442, 17.694], [1.905, 1.5, 16.205], [2.015, 7.449, 14.338], [0.296, 3.762, 12.922], [5.604, 8.303, 12.186]]}, "structure_after_r2SCAN": {"cell_angstrom": [10.5, 10.5, 29.0], "elements": "Si Si O O Si O Si O O O O O Si O O O Si O O O O Si O O Si O O O O O Si O O O O O O Si O O Si O O O Si O O O O O O Si O Si O O O Si O Si Si O Si Si Si Si Si O Si O Si O O O O Hf O Hf O O Hf O O Hf Hf Hf O Hf Hf O Hf O O O O O O O O Hf Hf O O O Hf Hf O Hf O O O O O Hf O O Hf Hf O O O Hf O O O O O Hf O O O Hf Hf O O O O Hf Hf Hf O O O O Ge O O O O Pr O O O O Ge Pr Ge Ge Ge O O O O Ge O O O", "tags": "11101100101010010100111100111001100011101110011100100000011110100000011022212222111112112111122221212221221222112112221111211121112221221121212111111111111111111111111", "positions_angstrom": [[9.614, 8.138, 11.475], [10.482, 2.619, 11.732], [9.518, 7.583, 9.986], [8.092, 8.083, 7.733], [0.083, 2.361, 8.944], [8.189, 8.074, 12.216], [3.524, 4.917, 7.759], [3.116, 3.634, 6.814], [1.826, 9.687, 10.169], [4.098, 6.416, 5.267], [4.238, 3.248, 11.478], [0.769, 2.7, 5.838], [0.468, 7.356, 13.918], [2.774, 8.664, 6.237], [2.64, 6.227, 7.4], [7.885, 1.701, 9.524], [5.498, 5.743, 5.899], [-0.025, 3.292, 10.262], [1.29, 6.825, 5.311], [4.812, 10.078, 5.831], [3.986, 8.244, 10.091], [4.462, 4.516, 10.478], [7.762, 5.212, 11.476], [10.086, 9.677, 11.457], [6.309, 0.128, 6.025], [5.06, 5.32, 7.406], [1.688, 7.432, 19.291], [4.506, 5.899, 11.44], [3.352, 4.616, 9.333], [6.863, 2.955, 7.468], [2.055, 2.389, 6.794], [5.348, 1.878, 9.531], [10.257, 8.643, 14.593], [10.346, 6.828, 7.652], [1.585, 2.335, 8.352], [8.13, 5.674, 8.746], [9.867, 8.654, 17.762], [7.749, 1.379, 11.095], [6.497, 2.2, 11.736], [6.619, 6.899, 5.843], [0.623, 0.115, 10.663], [10.357, 0.805, 9.4], [7.283, 10.32, 11.212], [3.594, 10.123, 8.266], [2.75, 7.057, 6.006], [5.949, 4.458, 9.852], [6.357, 7.013, 10.014], [6.992, 9.836, 13.753], [6.418, 1.572, 5.266], [9.166, 7.465, 5.411], [8.991, 1.934, 11.999], [3.431, 10.082, 6.66], [10.021, 4.987, 5.901], [7.791, 7.989, 6.126], [2.642, 0.963, 6.296], [6.151, 4.342, 5.292], [6.517, 0.387, 7.61], [5.073, 7.396, 10.911], [0.169, 7.275, 12.346], [3.404, 9.75, 9.818], [4.9, 1.672, 11.246], [9.66, 3.036, 7.821], [7.142, 5.559, 10.036], [9.029, 7.041, 8.573], [10.364, 6.546, 6.041], [6.956, 3.012, 5.835], [6.589, 1.735, 8.496], [8.534, 3.008, 5.439], [9.867, 3.431, 6.246], [1.018, 1.347, 11.67], [6.993, 9.157, 12.309], [7.341, 9.453, 5.573], [5.939, 7.186, 23.446], [8.331, 8.935, 21.439], [3.132, 0.185, 23.393], [5.485, 3.682, 18.239], [5.61, 1.936, 21.635], [9.748, 0.182, 21.924], [5.938, 0.186, 23.446], [3.082, 8.937, 21.436], [8.228, 9.005, 19.273], [10.261, 6.017, 14.643], [1.242, 7.51, 16.642], [2.877, 1.849, 19.312], [0.806, 4.096, 14.69], [7.083, 8.935, 23.023], [6.812, 8.895, 17.519], [8.151, 1.875, 19.32], [4.497, 7.186, 21.919], [4.039, 5.287, 17.915], [2.877, 9.086, 19.399], [1.016, 5.407, 18.186], [6.954, 3.71, 19.598], [5.61, 5.435, 21.634], [3.081, 1.937, 21.437], [0.69, 0.182, 23.449], [3.081, 5.439, 21.437], [4.352, 1.917, 17.892], [8.38, 3.687, 23.398], [7.973, 5.55, 19.283], [1.835, 5.433, 23.024], [5.939, 3.687, 23.448], [0.36, 8.934, 21.636], [4.248, 9.029, 17.934], [7.084, 5.435, 23.024], [1.834, 1.933, 23.024], [7.816, 7.255, 15.371], [7.084, 1.935, 23.024], [0.689, 3.684, 23.452], [3.13, 3.685, 23.392], [9.122, 6.066, 17.483], [4.199, 7.106, 19.741], [8.331, 1.937, 21.44], [5.262, 7.101, 17.984], [1.486, 10.196, 16.269], [3.131, 7.186, 23.395], [9.747, 7.183, 21.924], [4.498, 3.687, 21.92], [4.3, 0.229, 19.818], [9.465, 3.802, 19.706], [6.845, 2.081, 17.622], [2.729, 5.399, 19.391], [0.359, 5.434, 21.637], [9.46, 1.991, 17.83], [8.945, 10.314, 15.974], [9.546, 7.1, 19.708], [0.358, 1.934, 21.639], [5.472, 0.189, 17.979], [4.24, 3.678, 19.831], [1.795, 0.178, 19.222], [0.691, 7.183, 23.449], [1.836, 8.932, 23.023], [9.747, 3.683, 21.925], [6.198, 2.534, 14.706], [8.38, 7.186, 23.399], [8.38, 0.184, 23.397], [6.943, 0.145, 19.347], [7.368, 9.148, 15.569], [4.498, 0.187, 21.921], [0.265, 3.509, 18.166], [5.609, 8.936, 21.633], [9.35, 0.139, 19.835], [8.331, 5.438, 21.439], [6.948, 7.281, 19.456], [10.489, 9.319, 16.208], [2.387, 4.999, 15.411], [3.458, 1.598, 15.245], [10.004, 4.025, 16.215], [4.662, 1.066, 12.886], [6.455, 4.26, 13.033], [5.704, 0.069, 15.818], [6.554, 5.411, 17.726], [4.027, 0.346, 10.787], [0.702, 2.087, 14.932], [8.752, 5.797, 15.727], [8.36, 2.226, 15.78], [0.248, 7.047, 18.218], [5.046, 1.22, 14.559], [2.64, 6.734, 15.714], [4.267, 7.143, 16.107], [1.731, 3.534, 19.613], [7.866, 4.537, 14.898], [1.789, 2.291, 17.439], [1.909, 1.357, 15.948], [2.069, 7.319, 14.131], [0.318, 3.738, 12.818], [5.608, 8.314, 12.137]]}, "notes_on_the_results": {"known_limit": "Where our DFT code holds a lanthanide's 4f shell in the core, it uses pslibrary's PAW files with an added f projector. That projector was set by agreement with VASP, so a repeat in VASP isn't wholly independent. "}, "run_times": ["melt and quench of 2 cells with the learned potential PET-MAD, 64 runs (167 atoms): 2,354 to 7,652 s each on 4 vCPUs (AMD EPYC, Intel Xeon).", "r²SCAN relaxation in our DFT code, 128 runs (167 atoms): 115 to 1,089 s each on 16 vCPUs (AMD EPYC, Intel Xeon).", "HSE06 single point in our DFT code, 4 runs (167 atoms): 449 to 905 s each on 16 vCPUs (AMD EPYC, Intel Xeon)."]}